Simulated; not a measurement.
{"formula": "K4SnSiSe6", "space_group": "P1", "property": "spin–orbit splittings at the band edges", "method": {"name": "r²SCAN with spin–orbit coupling", "program": "dft", "known_error": "In our tests on 11 semiconductors with no atom heavier than tellurium, r²SCAN's split-off energies were typically 5% under the measured ones (in Carrier and Wei, arXiv:cond-mat/0403409), while its gaps are usually too narrow, and its spin splittings have had only one test against measurement (Sakano et al., arXiv:1205.3005)."}, "notes": ["The bands, and so the gap, were made self-consistent with spin–orbit coupling, with no atom moved.", "Coordinates of k are in the reciprocal axes of the conventional cell.", "The remaining notes are on the crystal's structure and ground state.", "The gap in r²SCAN+rVV10 is typically 20 to 30% too narrow, by our tests."], "values": {"r²SCAN_gap_without_the_coupling_eV": 2.29, "r²SCAN_gap_with_the_coupling_eV": 2.26, "valence_top_at": "near k = (0.17, 0.38, 0.5)", "conduction_bottom_at": "Γ", "valence_spin_splitting_meV": 42, "conduction_spin_splitting_meV": 0, "conduction_spin_splitting_coefficient_α_eV_Å": 0.06}, "structure": {"cell": {"a": 6.832, "b": 7.426, "c": 8.52, "alpha": 74.86, "beta": 73.42, "gamma": 67.15}, "sites": [["K", "1a", 0, 0, 0], ["K", "1a", 0.2061, 0.4099, 0.2294], ["K", "1a", 0.4726, 0.7321, 0.424], ["K", "1a", 0.7541, 0.6663, 0.7968], ["Sn", "1a", 0.4675, 0.2615, 0.7983], ["Si", "1a", 0.7564, 0.1395, 0.4234], ["Se", "1a", 0.2591, 0.611, 0.8261], ["Se", "1a", 0.4047, 0.1459, 0.5596], ["Se", "1a", 0.4776, -0.0002, 0.0459], ["Se", "1a", 0.7439, 0.3744, 0.1971], ["Se", "1a", 0.852, 0.2415, 0.6253], ["Se", "1a", 0.9533, 0.8259, 0.3966]], "relaxed_in": "r²SCAN+rVV10", "starting_structure": "a calculated one from the Open Quantum Materials Database"}, "ground_state": {"method": "r²SCAN+rVV10", "program": "dft", "energy_above_hull_meV_per_atom": 9, "magnetic_order": "none"}, "notes_on_the_results": {"notes": ["Without the coupling, neither edge is a threefold level that lies clear of the other bands, so no split-off energy is given.", "Spins at the valence edge: the band's two branches lie 42 meV apart, with their spins along [1 −3 1]. The edge is a valley away from the k-points at which time reversal makes them meet, so it has no linear coefficient. Of such points the band comes nearest to the edge at the zone-boundary point k = (0, 0.5, 0.5), 32 meV lower, near which its branches part by 2αk, with α of 0.27 eV Å roughly along [3 −1 −2], 0.05 roughly along [0 2 −1], and next to nothing at right angles to both.", "Spins at the conduction edge: the band's two branches lie within 1 meV of each other. Near Γ they part by 2αk, with a linear coefficient α of 0.06 eV Å along [1 2 0], under 0.05 roughly along [2 −2 3], and next to nothing at right angles to both. The spins mix Rashba's pattern with a radial one. Their component along any one axis makes up at most 87% of their squared length, with each direction of k weighted by its splitting squared. Rashba's pattern makes up 62% of the spins' squared length, with the same weights."]}, "run_times": {"this_property": ["r²SCAN single point (12 atoms, 36 k-points): 28 s on 4 vCPUs (Intel Xeon).", "r²SCAN single point (12 atoms, 120 k-points): 28 s on 16 vCPUs (Intel Xeon).", "r²SCAN single point with band energies (12 atoms, 36 k-points, bands at 105 k-points): 12 s on 16 vCPUs (AMD EPYC).", "r²SCAN single point with band energies, 2 runs (12 atoms, 36 k-points): 38 s (bands at 22 k-points) and 41 s (bands at 15 k-points) on 4 vCPUs (Intel Xeon).", "r²SCAN+SOC single point with band energies (12 atoms, 36 k-points, with a search for the band edges over many further k-points): 51 s on 16 vCPUs (AMD EPYC).", "Together these used 31 vCPU-minutes."]}}